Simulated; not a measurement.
{"material": "amorphous Ge₀.₇Hf₀.₃O₂ on monolayer MoTe₂", "family": "amorphous insulators on monolayer channels", "design": {"channel": "MoTe2", "host": "Ge", "guest": "Hf", "share": 0.3, "nitrogen": 0}, "what": "one periodic stack of amorphous Ge₀.₇Hf₀.₃O₂ and monolayer MoTe₂, with two interfaces", "formula": "Hf15Mo12Ge35H8O104Te24", "method": "A stack is periodic, with one perfect trigonal prismatic sheet of 12 formula units between the two faces of a film of the insulator. The film was melted and quenched alone by the learned potential PET-MAD, with every mass set to 25 u, and four hydrogens on each face, which extra anions balance (two H₂O in an oxide). Restraints kept it within 21 Å, the anions apart, and each hydrogen on an anion near its face. That potential, with D3's dispersion, laid the sheet on the film and set the stack's height. Then r²SCAN+rVV10 relaxed its atoms for up to about eight steps at Γ, and r²SCAN at one other k-point lined up the sheet and the film's middle by the potentials at their atoms. The insulator's edges are medians over 6 cells of the glass alone, which PET-MAD quenched and r²SCAN relaxed. They are from PBE0 with 1/ε∞ of exact exchange, in one snapshot of PET-MAD's zero-point and 300 K vibrations. The sheet is cut from the 2H crystal, as r²SCAN+rVV10 relaxes that. Its edges are the free sheet's in HSE06, each moved as spin–orbit coupling moves r²SCAN's. The code is our DFT code, but for the crystal, the spin–orbit shifts and the glass's ε∞, which are VASP's.", "check_against_measurements": {"summary": "This method failed its check, against 20 barriers for holes by photoemission on MoS₂ and WS₂ of one or more layers. A change of insulator was 1.31 eV off (root mean square), where 0.5 was allowed and predicting no change gives 1.28. The values were 1.0 eV off, and the worst, one each of TiO₂ and ZnO, 2.5 eV. Three changes of channel on silica were 0.95 eV off, against 0.57. Six conduction edges by internal photoemission were from 0.4 eV too low to 1.4 eV too high. These figures are from before hydrogen was tethered to the anions in the melt. The channel's gap, which the barrier for electrons subtracts, is unchecked, as are the density, the permittivity and the bonds.", "properties": {}}, "caveats": ["The barriers rest on the dipoles of the film's faces, which the potential and the assumed amount of hydrogen set, and the standard errors leave that out. The potential feels no long-range field, and nothing keeps a film unpolarised. So a stack's barriers are for the film's middle, between faces whose own can differ by 2 eV. An insulator that is grown on a sheet may meet it quite differently, and its screening of the sheet's gap isn't included.", "A stack has a gap if r²SCAN gives it over 0.3 eV at its one k-point. The others are averaged in, and the mean is unsound if they are the majority.", "By our own rule, a cell is partly crystallised if its cations' strongest Bragg peak is over half a perfect crystal's. Glassy ones have 0.15 to 0.4 of it, and some lie between.", "The hybrid's gaps of these glasses can miss those of real films by about 2 eV either way. Silica's is 9.9 eV against a measured 8.9 (Afanas'ev and Stesmans, 2000).", "The quick quench leaves defects in some films, such as molecules of water, or silicon with under four anions."], "this_stack": {"electron_barrier_ev": 0.358, "hole_barrier_ev": 4.851, "r2scan_gap_at_one_k_point_ev": 0.769}, "mean_of_all_stacks": {"electron_barrier_ev": 0.356, "hole_barrier_ev": 4.856, "percent_with_a_gap": 93.75}, "partly_crystallised": false, "strongest_bragg_peak_of_the_cations": 0.164, "closest_pair_across_without_hydrogen": {"atoms": "Te–O", "angstrom": 3.1}, "hydrogens_on_no_anion": 0, "oxygens_with_two_or_more_hydrogens": 0, "quench_ps": 14.7, "structure_from_learned_potential": {"lattice_angstrom": [[12.271, 0.0, 0.0], [-6.135, 10.627, 0.0], [0.0, 0.0, 26.832]], "sites_fractional": [["Mo", 0.1811, 0.6513, 0.0679], ["Te", 0.8474, 0.3162, 0.0029], ["Te", 0.8499, 0.32, 0.1352], ["Mo", 0.3467, 0.984, 0.0689], ["Te", 0.0142, 0.651, 0.0006], ["Te", 0.0152, 0.6522, 0.1349], ["Mo", 0.1818, 0.1515, 0.0682], ["Te", 0.8483, 0.8174, 0.0007], ["Te", 0.8483, 0.8175, 0.1351], ["Mo", 0.3487, 0.4854, 0.0678], ["Te", 0.0154, 0.1513, 0.001], ["Te", 0.0152, 0.1511, 0.1353], ["Mo", 0.5144, 0.8163, 0.0675], ["Te", 0.1813, 0.4843, 0.0009], ["Te", 0.1823, 0.4856, 0.1352], ["Mo", 0.5153, 0.319, 0.0689], ["Te", 0.1819, 0.9853, 0.0009], ["Te", 0.1804, 0.9849, 0.1355], ["Mo", 0.6814, 0.6509, 0.0679], ["Te", 0.3491, 0.318, 0.0014], ["Te", 0.3479, 0.319, 0.1352], ["Mo", 0.849, 0.984, 0.068], ["Te", 0.5152, 0.6506, 0.0003], ["Te", 0.5148, 0.6506, 0.135], ["Mo", 0.6816, 0.1502, 0.0696], ["Te", 0.3476, 0.8184, 0.0011], ["Te", 0.3481, 0.8171, 0.1351], ["Mo", 0.8484, 0.4856, 0.0683], ["Te", 0.515, 0.1506, 0.0039], ["Te", 0.5133, 0.1513, 0.1357], ["Mo", 0.015, 0.8183, 0.0679], ["Te", 0.6813, 0.4837, 0.0009], ["Te", 0.6823, 0.4857, 0.1356], ["Mo", 0.0161, 0.3183, 0.0686], ["Te", 0.6821, 0.9849, 0.0015], ["Te", 0.6813, 0.9805, 0.1344], ["Ge", 0.8016, 0.7107, 0.7372], ["Hf", 0.0348, 0.1114, 0.7172], ["O", 0.0694, 0.991, 0.3874], ["O", 0.1197, 0.8442, 0.443], ["O", 0.0529, 0.6, 0.5288], ["O", 0.7084, 0.3605, 0.2677], ["O", 0.3372, 0.0471, 0.81], ["O", 0.3835, 0.4317, 0.7294], ["O", 0.8081, 0.8977, 0.4244], ["O", 0.2541, 0.1971, 0.251], ["O", 0.2583, 0.4676, 0.4179], ["Ge", 0.466, 0.1829, 0.7859], ["Ge", 0.2687, 0.9046, 0.7753], ["O", 0.1555, 0.1323, 0.7702], ["Ge", 0.9444, 0.5981, 0.6826], ["Ge", 0.7619, 0.4892, 0.3078], ["O", 0.0748, 0.5925, 0.7027], ["Hf", 0.8886, 0.4782, 0.4968], ["O", 0.6095, 0.0941, 0.9044], ["O", 0.4992, 0.3929, 0.4302], ["O", 0.197, 0.4393, 0.5287], ["O", 0.0189, 0.3097, 0.5995], ["O", 0.3586, 0.9522, 0.3925], ["O", 0.88, 0.4825, 0.3422], ["O", 0.8769, 0.3567, 0.8003], ["O", 0.9876, 0.7241, 0.641], ["Ge", 0.7703, 0.7754, 0.467], ["O", 0.766, 0.3588, 0.8947], ["O", 0.9994, 0.8313, 0.8844], ["Ge", 0.3666, 0.0759, 0.6806], ["O", 0.7615, 0.5954, 0.8383], ["Ge", 0.2191, 0.6135, 0.6871], ["Ge", 0.9725, 0.0241, 0.554], ["O", 0.0108, 0.5291, 0.4308], ["O", 0.5007, 0.2554, 0.9026], ["O", 0.8613, 0.0871, 0.6624], ["O", 0.9649, 0.127, 0.366], ["Hf", 0.4564, 0.3236, 0.615], ["O", 0.5836, 0.1071, 0.314], ["Hf", 0.4744, 0.1304, 0.3598], ["Ge", 0.9104, 0.7666, 0.3128], ["Ge", 0.1783, 0.7478, 0.5445], ["Hf", 0.1603, 0.8925, 0.3706], ["Hf", 0.1281, 0.2063, 0.8277], ["O", 0.4666, 0.7213, 0.2616], ["O", 0.8682, 0.8106, 0.788], ["O", 0.5653, 0.9124, 0.5673], ["O", 0.4508, 0.6694, 0.5723], ["O", 0.8546, 0.242, 0.299], ["O", 0.4278, 0.0223, 0.6342], ["O", 0.4088, 0.4693, 0.271], ["Ge", 0.6195, 0.2302, 0.8783], ["O", 0.4871, 0.6174, 0.3573], ["O", 0.574, 0.0307, 0.4635], ["Ge", 0.4187, 0.3607, 0.4864], ["O", 0.1177, 0.695, 0.3651], ["O", 0.4528, 0.313, 0.8055], ["O", 0.8891, 0.6315, 0.7389], ["O", 0.5512, 0.487, 0.6499], ["O", 0.684, 0.7832, 0.8578], ["O", 0.2687, 0.5842, 0.745], ["O", 0.1396, 0.273, 0.6818], ["O", 0.4644, 0.6343, 0.7959], ["Ge", 0.9205, 0.9644, 0.3763], ["O", 0.5934, 0.2331, 0.4131], ["Ge", 0.657, 0.5056, 0.4141], ["O", 0.9253, 0.8883, 0.5882], ["Hf", 0.9512, 0.7052, 0.8293], ["O", 0.8205, 0.633, 0.2749], ["O", 0.4906, 0.4796, 0.8804], ["O", 0.2472, 0.5583, 0.3165], ["O", 0.8385, 0.4471, 0.6627], ["Ge", 0.8709, 0.1705, 0.608], ["Ge", 0.7519, 0.3564, 0.6114], ["O", 0.5073, 0.7699, 0.4718], ["O", 0.2572, 0.2247, 0.88], ["O", 0.644, 0.6383, 0.4369], ["O", 0.0437, 0.3594, 0.3734], ["Ge", 0.7295, 0.0081, 0.7128], ["O", 0.8543, 0.9885, 0.7416], ["O", 0.9727, 0.0316, 0.8543], ["Ge", 0.8961, 0.2265, 0.3592], ["O", 0.999, 0.2168, 0.7772], ["O", 0.4343, 0.5132, 0.4993], ["O", 0.2974, 0.8134, 0.4984], ["O", 0.9966, 0.352, 0.8886], ["O", 0.9864, 0.5771, 0.8597], ["Hf", 0.6115, 0.6105, 0.8338], ["O", 0.5064, 0.6803, 0.6906], ["Hf", 0.7932, 0.9311, 0.8168], ["Ge", 0.7082, 0.2185, 0.2786], ["O", 0.2836, 0.0565, 0.334], ["O", 0.1144, 0.8499, 0.5465], ["Hf", 0.4389, 0.6109, 0.4265], ["O", 0.2684, 0.7616, 0.5958], ["O", 0.3753, 0.8506, 0.7788], ["O", 0.0312, 0.2299, 0.467], ["O", 0.788, 0.0902, 0.8355], ["O", 0.5828, 0.9249, 0.6821], ["O", 0.7679, 0.1531, 0.3971], ["O", 0.9035, 0.7112, 0.3769], ["O", 0.2333, 0.393, 0.8186], ["O", 0.5936, 0.2922, 0.6218], ["Ge", 0.9083, 0.4166, 0.861], ["O", 0.6417, 0.5994, 0.7506], ["O", 0.7952, 0.4514, 0.5586], ["Hf", 0.4437, 0.8768, 0.6247], ["Hf", 0.4151, 0.8737, 0.4463], ["O", 0.0478, 0.9808, 0.6783], ["O", 0.3456, 0.7658, 0.6843], ["O", 0.1171, 0.1713, 0.5629], ["Ge", 0.9538, 0.6, 0.3888], ["Ge", 0.3074, 0.2032, 0.3118], ["Ge", 0.3998, 0.5915, 0.3022], ["Ge", 0.3278, 0.4956, 0.7748], ["Hf", 0.4679, 0.778, 0.7445], ["Ge", 0.5679, 0.7962, 0.5338], ["O", 0.3134, 0.3939, 0.5991], ["O", 0.7619, 0.2189, 0.6033], ["Ge", 0.1378, 0.2766, 0.5144], ["Ge", 0.4177, 0.3175, 0.8695], ["O", 0.851, 0.8702, 0.3224], ["O", 0.7909, 0.5092, 0.4385], ["O", 0.6561, 0.4991, 0.3496], ["O", 0.8012, 0.7661, 0.6776], ["O", 0.1195, 0.804, 0.7969], ["Ge", 0.3495, 0.5166, 0.5548], ["Hf", 0.1718, 0.5627, 0.3809], ["O", 0.6427, 0.8936, 0.7693], ["Ge", 0.9502, 0.845, 0.6469], ["Ge", 0.039, 0.8572, 0.4926], ["O", 0.0692, 0.8459, 0.303], ["O", 0.6061, 0.2079, 0.8139], ["O", 0.0074, 0.9834, 0.4956], ["Hf", 0.143, 0.2788, 0.4046], ["O", 0.2561, 0.2723, 0.4714], ["O", 0.245, 0.2651, 0.3532], ["Ge", 0.1623, 0.3612, 0.6308], ["O", 0.3258, 0.1761, 0.6498], ["O", 0.7538, 0.1531, 0.7359], ["Ge", 0.5211, 0.5519, 0.7011], ["Ge", 0.851, 0.2062, 0.7884], ["O", 0.3412, 0.7022, 0.407], ["O", 0.4582, 0.314, 0.5391], ["O", 0.8002, 0.2939, 0.4837], ["Ge", 0.6863, 0.1823, 0.445], ["O", 0.486, 0.1779, 0.7223], ["O", 0.8597, 0.0716, 0.5574], ["O", 0.4688, 0.2694, 0.322], ["O", 0.2524, 0.9465, 0.7134], ["O", 0.8799, 0.7321, 0.4859], ["O", 0.7089, 0.7968, 0.5231], ["O", 0.684, 0.1433, 0.2211], ["O", 0.2213, 0.5233, 0.6374], ["H", 0.4292, 0.7728, 0.2681], ["H", 0.4718, 0.4569, 0.2878], ["H", 0.6331, 0.0542, 0.2273], ["H", 0.2784, 0.2832, 0.2428], ["H", 0.6571, 0.0707, 0.8818], ["H", 0.9936, 0.9685, 0.8671], ["H", 0.9402, 0.2823, 0.9094], ["H", 0.0889, 0.8754, 0.8901]]}, "structure_after_r2scan": {"lattice_angstrom": [[12.271, 0.0, 0.0], [-6.135, 10.627, 0.0], [0.0, 0.0, 26.832]], "sites_fractional": [["Mo", 0.1992, 0.649, 0.0686], ["Te", 0.8673, 0.3159, 0.0041], ["Te", 0.8678, 0.3187, 0.1356], ["Mo", 0.3631, 0.9827, 0.0687], ["Te", 0.033, 0.6501, 0.0011], ["Te", 0.0333, 0.651, 0.1355], ["Mo", 0.1999, 0.1493, 0.0686], ["Te", 0.8655, 0.8173, 0.0019], ["Te", 0.867, 0.8167, 0.1354], ["Mo", 0.3666, 0.487, 0.0686], ["Te", 0.0345, 0.1517, 0.0018], ["Te", 0.0347, 0.1507, 0.1362], ["Mo", 0.5346, 0.817, 0.0684], ["Te", 0.2002, 0.4843, 0.001], ["Te", 0.2017, 0.4858, 0.137], ["Mo", 0.5356, 0.3211, 0.0692], ["Te", 0.1991, 0.9837, 0.0005], ["Te", 0.1985, 0.9831, 0.1361], ["Mo", 0.699, 0.6493, 0.0686], ["Te", 0.3681, 0.3192, 0.0026], ["Te", 0.3665, 0.3195, 0.135], ["Mo", 0.8673, 0.9848, 0.0689], ["Te", 0.5339, 0.6513, 0.0009], ["Te", 0.5339, 0.6511, 0.1358], ["Mo", 0.699, 0.1481, 0.07], ["Te", 0.3665, 0.8171, 0.0016], ["Te", 0.3669, 0.8171, 0.1352], ["Mo", 0.8659, 0.4857, 0.0687], ["Te", 0.5333, 0.1512, 0.0042], ["Te", 0.5296, 0.1507, 0.135], ["Mo", 0.0342, 0.8177, 0.0682], ["Te", 0.7, 0.4845, 0.0006], ["Te", 0.7011, 0.4857, 0.1367], ["Mo", 0.0375, 0.3192, 0.0697], ["Te", 0.701, 0.9846, 0.0015], ["Te", 0.7, 0.9815, 0.1356], ["Ge", 0.7978, 0.7073, 0.7377], ["Hf", 0.0335, 0.1098, 0.7202], ["O", 0.0668, 0.0003, 0.3906], ["O", 0.1142, 0.8456, 0.4424], ["O", 0.0495, 0.6053, 0.527], ["O", 0.707, 0.364, 0.268], ["O", 0.3359, 0.0478, 0.8084], ["O", 0.3772, 0.4301, 0.7282], ["O", 0.8048, 0.9019, 0.4281], ["O", 0.2463, 0.1862, 0.2503], ["O", 0.256, 0.4699, 0.4182], ["Ge", 0.4634, 0.1862, 0.7847], ["Ge", 0.2657, 0.9047, 0.7748], ["O", 0.1504, 0.1328, 0.7739], ["Ge", 0.9387, 0.5962, 0.6817], ["Ge", 0.7601, 0.4923, 0.3078], ["O", 0.0631, 0.5741, 0.6964], ["Hf", 0.881, 0.482, 0.496], ["O", 0.5943, 0.0811, 0.8995], ["O", 0.4841, 0.4035, 0.4279], ["O", 0.1914, 0.441, 0.5292], ["O", 0.0144, 0.3106, 0.6019], ["O", 0.3564, 0.9582, 0.393], ["O", 0.8811, 0.4901, 0.3421], ["O", 0.8709, 0.3547, 0.797], ["O", 0.9875, 0.725, 0.6411], ["Ge", 0.7663, 0.7754, 0.4687], ["O", 0.7629, 0.349, 0.8935], ["O", 0.9912, 0.8284, 0.8832], ["Ge", 0.3626, 0.0754, 0.6798], ["O", 0.7586, 0.5932, 0.8342], ["Ge", 0.2149, 0.6102, 0.6862], ["Ge", 0.9694, 0.0253, 0.5551], ["O", 0.0062, 0.537, 0.4301], ["O", 0.4967, 0.2514, 0.901], ["O", 0.8544, 0.0799, 0.661], ["O", 0.9561, 0.1306, 0.369], ["Hf", 0.4499, 0.3204, 0.6132], ["O", 0.5832, 0.1193, 0.3166], ["Hf", 0.4701, 0.1389, 0.3609], ["Ge", 0.9035, 0.7706, 0.3152], ["Ge", 0.1764, 0.7499, 0.5436], ["Hf", 0.1606, 0.9033, 0.3713], ["Hf", 0.1187, 0.2067, 0.8312], ["O", 0.4714, 0.7283, 0.2664], ["O", 0.8662, 0.81, 0.7873], ["O", 0.5635, 0.9154, 0.5671], ["O", 0.4455, 0.6722, 0.5725], ["O", 0.8551, 0.2513, 0.2998], ["O", 0.4257, 0.0213, 0.6342], ["O", 0.4107, 0.4665, 0.275], ["Ge", 0.6139, 0.2234, 0.8768], ["O", 0.4876, 0.6192, 0.3586], ["O", 0.572, 0.0324, 0.4631], ["Ge", 0.4117, 0.3626, 0.4863], ["O", 0.1249, 0.704, 0.3634], ["O", 0.4475, 0.314, 0.8051], ["O", 0.8896, 0.6319, 0.7387], ["O", 0.5432, 0.4823, 0.649], ["O", 0.6777, 0.7782, 0.8556], ["O", 0.2617, 0.5819, 0.7447], ["O", 0.1381, 0.2663, 0.6814], ["O", 0.4593, 0.6312, 0.7945], ["Ge", 0.916, 0.9697, 0.3797], ["O", 0.5806, 0.2357, 0.4176], ["Ge", 0.6476, 0.5051, 0.4147], ["O", 0.9245, 0.8898, 0.589], ["Hf", 0.9494, 0.7029, 0.8293], ["O", 0.8156, 0.6383, 0.2771], ["O", 0.4875, 0.4775, 0.8796], ["O", 0.2477, 0.5574, 0.3172], ["O", 0.8181, 0.449, 0.6641], ["Ge", 0.8663, 0.1694, 0.6086], ["Ge", 0.7463, 0.3561, 0.6116], ["O", 0.5054, 0.7718, 0.4721], ["O", 0.2525, 0.2249, 0.879], ["O", 0.6408, 0.6422, 0.437], ["O", 0.0414, 0.3645, 0.3749], ["Ge", 0.7257, 0.0033, 0.7121], ["O", 0.8514, 0.986, 0.7411], ["O", 0.9653, 0.0278, 0.8545], ["Ge", 0.8923, 0.2345, 0.3601], ["O", 0.9932, 0.2152, 0.7761], ["O", 0.4289, 0.5146, 0.5011], ["O", 0.2948, 0.816, 0.4968], ["O", 0.9881, 0.335, 0.8795], ["O", 0.9804, 0.5712, 0.8575], ["Hf", 0.6068, 0.6054, 0.8327], ["O", 0.4994, 0.6773, 0.689], ["Hf", 0.7891, 0.9278, 0.8169], ["Ge", 0.7069, 0.2212, 0.2781], ["O", 0.2799, 0.0679, 0.337], ["O", 0.1161, 0.8551, 0.5462], ["Hf", 0.4378, 0.611, 0.4271], ["O", 0.2658, 0.7606, 0.5944], ["O", 0.3724, 0.85, 0.7772], ["O", 0.0246, 0.2337, 0.4676], ["O", 0.7792, 0.0851, 0.8328], ["O", 0.578, 0.9216, 0.681], ["O", 0.7615, 0.167, 0.3966], ["O", 0.8994, 0.7116, 0.379], ["O", 0.2268, 0.3924, 0.8182], ["O", 0.5864, 0.2881, 0.6178], ["Ge", 0.9023, 0.4099, 0.8584], ["O", 0.6368, 0.5961, 0.7489], ["O", 0.7972, 0.4544, 0.5601], ["Hf", 0.441, 0.8759, 0.625], ["Hf", 0.4133, 0.8761, 0.4452], ["O", 0.0457, 0.9795, 0.6797], ["O", 0.3394, 0.763, 0.6834], ["O", 0.113, 0.1744, 0.5638], ["Ge", 0.965, 0.6129, 0.3854], ["Ge", 0.3039, 0.2128, 0.3105], ["Ge", 0.4016, 0.5922, 0.3029], ["Ge", 0.3213, 0.4924, 0.7743], ["Hf", 0.463, 0.7746, 0.7443], ["Ge", 0.5646, 0.7977, 0.5341], ["O", 0.3086, 0.3908, 0.5976], ["O", 0.759, 0.2202, 0.6047], ["Ge", 0.1312, 0.2783, 0.515], ["Ge", 0.4138, 0.3151, 0.87], ["O", 0.845, 0.8732, 0.3268], ["O", 0.7663, 0.4998, 0.446], ["O", 0.6539, 0.4989, 0.3505], ["O", 0.7988, 0.7627, 0.6777], ["O", 0.117, 0.8001, 0.7951], ["Ge", 0.3434, 0.5185, 0.5562], ["Hf", 0.1742, 0.5658, 0.3804], ["O", 0.6389, 0.8888, 0.7671], ["Ge", 0.9484, 0.8448, 0.6479], ["Ge", 0.0369, 0.8598, 0.4932], ["O", 0.063, 0.8518, 0.3062], ["O", 0.6041, 0.2111, 0.8115], ["O", 0.0069, 0.9868, 0.4968], ["Hf", 0.1381, 0.2799, 0.4052], ["O", 0.2486, 0.2722, 0.472], ["O", 0.236, 0.2701, 0.3516], ["Ge", 0.1587, 0.3565, 0.6315], ["O", 0.3197, 0.1715, 0.6467], ["O", 0.7495, 0.1491, 0.7337], ["Ge", 0.5156, 0.5497, 0.7001], ["Ge", 0.8445, 0.2036, 0.787], ["O", 0.3422, 0.7048, 0.4067], ["O", 0.4545, 0.3125, 0.5369], ["O", 0.7967, 0.2969, 0.4847], ["Ge", 0.6795, 0.1874, 0.4466], ["O", 0.4801, 0.1827, 0.7205], ["O", 0.8578, 0.0742, 0.5569], ["O", 0.4646, 0.2776, 0.3231], ["O", 0.25, 0.9451, 0.7123], ["O", 0.8777, 0.7342, 0.4871], ["O", 0.7037, 0.7939, 0.5249], ["O", 0.6865, 0.1392, 0.2232], ["O", 0.2245, 0.5202, 0.6376], ["H", 0.4064, 0.7379, 0.2504], ["H", 0.4754, 0.4582, 0.2926], ["H", 0.6166, 0.0544, 0.2274], ["H", 0.2878, 0.2631, 0.2307], ["H", 0.6465, 0.0615, 0.878], ["H", 0.9865, 0.965, 0.868], ["H", 0.9658, 0.3105, 0.914], ["H", 0.0687, 0.8649, 0.902]]}, "definitions": "The barrier for holes is the channel's valence edge less the insulator's, and that for electrons is the insulator's conduction edge less the channel's. By our own rule, the glass's valence edge passes over one filled level for every 20 anions, which in oxides usually puts it 0.2 to 0.7 eV under the highest, and with nitrogen can put it further. Its conduction edge passes over up to as many empty levels that are spread over fewer than ten atoms.", "run_times": ["r²SCAN and HSE06 on the channel in our DFT code, 2 runs (3 to 12 atoms): 17 to 235 s each on 16 vCPUs (AMD EPYC, Intel Xeon).", "melt, quench and vibrations of the glass with PET-MAD, 6 runs (111 atoms): 2,242 to 2,909 s each on 4 vCPUs (AMD EPYC).", "r²SCAN relaxation of the glass in our DFT code, 6 runs (111 atoms): 162 to 898 s each on 16 vCPUs (AMD EPYC).", "levels of the glass in our DFT code, once with HSE06 and twice with dielectric-dependent PBE0, 6 runs (111 atoms): 508 to 974 s each on 16 vCPUs (AMD EPYC).", "melt and quench of the film with PET-MAD, 16 runs (162 atoms): 1,627 to 1,963 s each on 4 vCPUs (AMD EPYC, Intel Xeon).", "relaxation of the sheet on the film with PET-MAD and D3, 16 runs (198 atoms): 439 to 811 s each on 4 vCPUs (AMD EPYC, Intel Xeon).", "r²SCAN+rVV10 relaxation of the stack in our DFT code, 16 runs (198 atoms): 137 to 409 s each on 16 vCPUs (AMD EPYC)."]}